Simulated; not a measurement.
{"formula": "Cs2AgF4", "space_group": "Cmce", "property": "the band gap in LAK, TASK, mTASK or HLE17, semilocal stand-ins for a hybrid", "method": {"name": "a meta-GGA made for gaps, starting from the crystal as relaxed in r²SCAN", "program": "VASP 6.6.1", "settings": {"functional": "TASK"}, "run_in": "TASK", "in_general": "Each meta-GGA is self-consistent on the ground state's structure and magnetic order, without spin–orbit coupling. In our tests against measured gaps, mean errors for s–p semiconductors and wide-gap insulators were: TASK +0.1 and −0.5 eV, mTASK +0.4 and +0.5, LAK −0.2 and −2.4, HLE17 −0.3 and −1.7, and r²SCAN −0.6 and −2.5. All were low for oxides with empty d shells, and TASK averaged −0.7 in oxides and fluorides. VASP gives the levels, and our own scripts find the band edges. Any check in GPAW calls Libxc through a wrapper of our own for LAK and HLE17, and makes some of its PAW files afresh.", "caveats": ["An early structure has it in I4/mmm. This is the accepted orthorhombic one, with long and short Ag–F bonds in each layer."]}, "values": {"band_gap_in_TASK_in_eV": 0.67, "excess_of_the_least_direct_gap_over_the_band_gap_in_TASK_in_eV": 0.63}, "structure": {"cell": {"a": 14.309, "b": 6.45, "c": 6.45}, "sites": [["Cs", "8d", 0.3571, 0, 0], ["Ag", "4a", 0, 0, 0], ["F", "8d", 0.1491, 0, 0], ["F", "8f", 0, 0.2307, 0.2307]], "relaxed_in": "r²SCAN", "starting_structure": "a calculated one from the Materials Project"}, "notes_on_the_results": {"notes": ["Band gap in TASK, by VASP, on the structure and in the magnetic order that r²SCAN gave: 0.67 eV, from the top of the valence bands at Γ in the majority spin to the bottom of the conduction bands at the zone-boundary point k = (1, 0, 0.5) in the other. The least direct gap within one spin is 1.30 eV, at a point near k = (0.01, 0.21, 0.21). Here k is in the reciprocal axes of the conventional cell.", "Band gap in r²SCAN itself, by our DFT code in the ground state: 0.76 eV, from the top of the valence bands at Γ in the majority spin to the bottom of the conduction bands at the zone-boundary point k = (1, 0, 0.5) in the other.", "Moments within atomic spheres in TASK: Ag 0.57 μB (r²SCAN has 0.56)."]}, "run_times": {"this_calculation": ["VASP, TASK ground state and band-edge search, including its r²SCAN start (14 atoms, 64 k-points, spin-polarised): 18 min on 16 vCPUs (Intel Xeon)."]}}